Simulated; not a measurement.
{"formula": "KBe2B3O7", "space_group": "C2/c", "property": "infrared spectrum", "method": {"name": "r²SCAN, from the harmonic vibrations at Γ and the Born charges", "program": "dft", "known_error": "In our tests of r²SCAN on 200 measured infrared and Raman lines of 41 crystals, half of the frequencies were within 1.6% and nine in ten within 7%, soft ones worst, but no intensity was compared with a measurement."}, "notes": ["By symmetry, the optical modes are 18Ag + 21Bg, seen in Raman spectra alone; and 17Au + 19Bu, seen in infrared spectra alone.", "Only a few kinds of bond are examined in naming a mode's motion, so it may also stretch others.", "The lines are at their harmonic, transverse frequencies. Stability away from Γ wasn't calculated. Intensities are areas, averaged over directions and for a mole of the formula as it's written. A relative one has the largest as 100, and is null where symmetry forbids the line. Brackets give the direction of the field that is absorbed. Only the main shares of the kinetic energy are given.", "The remaining notes are on the crystal's structure and ground state.", "The gap in r²SCAN is typically 20 to 30% too narrow, by our tests."], "structure": {"cell": {"a": 10.395, "b": 8.984, "c": 6.531, "beta": 114.71}, "sites": [["K", "4e", 0, 0.1777, 0.25], ["Be", "8f", 0.1545, 0.2097, 0.843], ["B", "4e", 0, 0.5502, 0.25], ["B", "8f", 0.2485, 0.0193, 0.1836], ["O", "4e", 0, 0.7024, 0.25], ["O", "8f", 0.1142, 0.4661, 0.2643], ["O", "8f", 0.1502, 0.0705, 0.6969], ["O", "8f", 0.2211, 0.1658, 0.1174]], "relaxed_in": "r²SCAN", "starting_structure": "a measured one from the Crystallography Open Database"}, "values": {"infrared_active_lines": 36, "strongest_line_cm-1": 1187, "its_intensity_km_per_mol": 2016, "total_intensity_km_per_mol": 10681, "highest_polar_longitudinal_frequency_cm-1": 1528, "lines": [{"frequency_cm-1": 82, "symmetry": "Bu (⊥ b)", "relative_intensity": 0, "raman_active": false, "kinetic_energy": "O 67%, K 22%", "motion": "bends B₃O₇ groups"}, {"frequency_cm-1": 91, "symmetry": "Bg", "relative_intensity": null, "raman_active": true, "kinetic_energy": "O 60%, K 19%, B 16%", "motion": "shifts B₃O₇ groups"}, {"frequency_cm-1": 103, "symmetry": "Ag", "relative_intensity": null, "raman_active": true, "kinetic_energy": "O 65%, K 16%, B 15%"}, {"frequency_cm-1": 106, "symmetry": "Bg", "relative_intensity": null, "raman_active": true, "kinetic_energy": "K 75%, O 20%"}, {"frequency_cm-1": 120, "symmetry": "Bg", "relative_intensity": null, "raman_active": true, "kinetic_energy": "O 62%, K 24%"}, {"frequency_cm-1": 124, "symmetry": "Bu (⊥ b)", "relative_intensity": 1, "raman_active": false, "kinetic_energy": "K 53%, O 39%"}, {"frequency_cm-1": 142, "symmetry": "Au (∥ b)", "relative_intensity": 0, "raman_active": false, "kinetic_energy": "O 46%, K 44%"}, {"frequency_cm-1": 142, "symmetry": "Ag", "relative_intensity": null, "raman_active": true, "kinetic_energy": "K 77%, O 19%"}, {"frequency_cm-1": 157, "symmetry": "Ag", "relative_intensity": null, "raman_active": true, "kinetic_energy": "O 93%", "motion": "bends B₃O₇ groups"}, {"frequency_cm-1": 158, "symmetry": "Bg", "relative_intensity": null, "raman_active": true, "kinetic_energy": "K 74%, O 20%"}, {"frequency_cm-1": 160, "symmetry": "Au (∥ b)", "relative_intensity": 2, "raman_active": false, "kinetic_energy": "O 55%, K 36%"}, {"frequency_cm-1": 162, "symmetry": "Bu (⊥ b)", "relative_intensity": 2, "raman_active": false, "kinetic_energy": "K 73%, O 21%"}, {"frequency_cm-1": 189, "symmetry": "Au (∥ b)", "relative_intensity": 0, "raman_active": false, "kinetic_energy": "O 91%", "motion": "bends B₃O₇ groups"}, {"frequency_cm-1": 201, "symmetry": "Bu (⊥ b)", "relative_intensity": 2, "raman_active": false, "kinetic_energy": "O 78%", "motion": "turns B₃O₇ groups"}, {"frequency_cm-1": 211, "symmetry": "Bg", "relative_intensity": null, "raman_active": true, "kinetic_energy": "O 89%"}, {"frequency_cm-1": 241, "symmetry": "Ag", "relative_intensity": null, "raman_active": true, "kinetic_energy": "O 76%, B 17%"}, {"frequency_cm-1": 254, "symmetry": "Bg", "relative_intensity": null, "raman_active": true, "kinetic_energy": "O 83%"}, {"frequency_cm-1": 261, "symmetry": "Au (∥ b)", "relative_intensity": 0, "raman_active": false, "kinetic_energy": "O 82%", "motion": "bends B₃O₇ groups"}, {"frequency_cm-1": 293, "symmetry": "Bu (⊥ b)", "relative_intensity": 0, "raman_active": false, "kinetic_energy": "O 93%", "motion": "bends B₃O₇ groups"}, {"frequency_cm-1": 306, "symmetry": "Bg", "relative_intensity": null, "raman_active": true, "kinetic_energy": "O 77%, B 15%"}, {"frequency_cm-1": 344, "symmetry": "Au (∥ b)", "relative_intensity": 0, "raman_active": false, "kinetic_energy": "O 81%", "motion": "bends B₃O₇ groups"}, {"frequency_cm-1": 357, "symmetry": "Ag", "relative_intensity": null, "raman_active": true, "kinetic_energy": "O 81%, B 15%", "motion": "bends B₃O₇ groups"}, {"frequency_cm-1": 369, "symmetry": "Bu (⊥ b)", "relative_intensity": 0, "raman_active": false, "kinetic_energy": "O 79%, B 15%"}, {"frequency_cm-1": 386, "symmetry": "Ag", "relative_intensity": null, "raman_active": true, "kinetic_energy": "O 84%", "motion": "bends B₃O₇ groups"}, {"frequency_cm-1": 392, "symmetry": "Au (∥ b)", "relative_intensity": 0, "raman_active": false, "kinetic_energy": "O 79%, B 18%", "motion": "bends B₃O₇ groups"}, {"frequency_cm-1": 406, "symmetry": "Bg", "relative_intensity": null, "raman_active": true, "kinetic_energy": "O 77%"}, {"frequency_cm-1": 414, "symmetry": "Bg", "relative_intensity": null, "raman_active": true, "kinetic_energy": "O 92%", "motion": "bends B₃O₇ groups"}, {"frequency_cm-1": 416, "symmetry": "Bu (⊥ b)", "relative_intensity": 2, "raman_active": false, "kinetic_energy": "O 75%, Be 18%", "motion": "bends B₃O₇ groups"}, {"frequency_cm-1": 428, "symmetry": "Ag", "relative_intensity": null, "raman_active": true, "kinetic_energy": "O 94%", "motion": "bends B₃O₇ groups"}, {"frequency_cm-1": 506, "symmetry": "Ag", "relative_intensity": null, "raman_active": true, "kinetic_energy": "Be 53%, O 35%"}, {"frequency_cm-1": 507, "symmetry": "Bu (⊥ b)", "relative_intensity": 0, "raman_active": false, "kinetic_energy": "O 68%, Be 22%", "motion": "bends B₃O₇ groups"}, {"frequency_cm-1": 519, "symmetry": "Bg", "relative_intensity": null, "raman_active": true, "kinetic_energy": "Be 63%, O 30%"}, {"frequency_cm-1": 534, "symmetry": "Bu (⊥ b)", "relative_intensity": 6, "raman_active": false, "kinetic_energy": "O 67%, Be 21%", "motion": "bends B₃O₇ groups"}, {"frequency_cm-1": 540, "symmetry": "Au (∥ b)", "relative_intensity": 3, "raman_active": false, "kinetic_energy": "O 74%, B 20%", "motion": "bends B₃O₇ groups"}, {"frequency_cm-1": 571, "symmetry": "Bg", "relative_intensity": null, "raman_active": true, "kinetic_energy": "O 52%, Be 40%", "motion": "bends B₃O₇ groups"}, {"frequency_cm-1": 572, "symmetry": "Ag", "relative_intensity": null, "raman_active": true, "kinetic_energy": "Be 43%, O 42%"}, {"frequency_cm-1": 591, "symmetry": "Au (∥ b)", "relative_intensity": 0, "raman_active": false, "kinetic_energy": "O 45%, Be 42%", "motion": "bends B₃O₇ groups"}, {"frequency_cm-1": 604, "symmetry": "Bg", "relative_intensity": null, "raman_active": true, "kinetic_energy": "O 68%, B 20%", "motion": "bends B₃O₇ groups"}, {"frequency_cm-1": 633, "symmetry": "Bg", "relative_intensity": null, "raman_active": true, "kinetic_energy": "O 58%, Be 34%"}, {"frequency_cm-1": 636, "symmetry": "Ag", "relative_intensity": null, "raman_active": true, "kinetic_energy": "O 56%, Be 36%", "motion": "bends B₃O₇ groups"}, {"frequency_cm-1": 638, "symmetry": "Bu (⊥ b)", "relative_intensity": 8, "raman_active": false, "kinetic_energy": "B 46%, O 41%", "motion": "bends B₃O₇ groups"}, {"frequency_cm-1": 657, "symmetry": "Bu (⊥ b)", "relative_intensity": 19, "raman_active": false, "kinetic_energy": "Be 37%, O 34%, B 29%", "motion": "bends B₃O₇ groups"}, {"frequency_cm-1": 685, "symmetry": "Au (∥ b)", "relative_intensity": 11, "raman_active": false, "kinetic_energy": "Be 63%, O 28%", "motion": "stretches Be–O"}, {"frequency_cm-1": 692, "symmetry": "Bu (⊥ b)", "relative_intensity": 9, "raman_active": false, "kinetic_energy": "B 42%, Be 30%, O 28%", "motion": "bends B₃O₇ groups"}, {"frequency_cm-1": 694, "symmetry": "Ag", "relative_intensity": null, "raman_active": true, "kinetic_energy": "B 76%, O 21%", "motion": "bends B₃O₇ groups"}, {"frequency_cm-1": 700, "symmetry": "Bg", "relative_intensity": null, "raman_active": true, "kinetic_energy": "B 71%, O 18%", "motion": "bends B₃O₇ groups"}, {"frequency_cm-1": 702, "symmetry": "Bu (⊥ b)", "relative_intensity": 38, "raman_active": false, "kinetic_energy": "O 39%, B 38%, Be 23%", "motion": "bends B₃O₇ groups"}, {"frequency_cm-1": 741, "symmetry": "Au (∥ b)", "relative_intensity": 8, "raman_active": false, "kinetic_energy": "B 36%, Be 34%, O 30%", "motion": "bends B₃O₇ groups"}, {"frequency_cm-1": 763, "symmetry": "Bg", "relative_intensity": null, "raman_active": true, "kinetic_energy": "B 70%, O 28%", "motion": "bends B₃O₇ groups"}, {"frequency_cm-1": 764, "symmetry": "Bu (⊥ b)", "relative_intensity": 10, "raman_active": false, "kinetic_energy": "O 57%, Be 33%"}, {"frequency_cm-1": 773, "symmetry": "Au (∥ b)", "relative_intensity": 7, "raman_active": false, "kinetic_energy": "O 38%, B 31%, Be 31%", "motion": "bends B₃O₇ groups"}, {"frequency_cm-1": 779, "symmetry": "Bg", "relative_intensity": null, "raman_active": true, "kinetic_energy": "O 66%, Be 27%", "motion": "bends B₃O₇ groups"}, {"frequency_cm-1": 793, "symmetry": "Bu (⊥ b)", "relative_intensity": 29, "raman_active": false, "kinetic_energy": "O 60%, Be 34%", "motion": "stretches Be–O"}, {"frequency_cm-1": 793, "symmetry": "Ag", "relative_intensity": null, "raman_active": true, "kinetic_energy": "Be 68%, O 30%", "motion": "stretches Be–O"}, {"frequency_cm-1": 829, "symmetry": "Bg", "relative_intensity": null, "raman_active": true, "kinetic_energy": "O 49%, Be 43%"}, {"frequency_cm-1": 874, "symmetry": "Ag", "relative_intensity": null, "raman_active": true, "kinetic_energy": "O 88%", "motion": "stretches B–O symmetrically"}, {"frequency_cm-1": 878, "symmetry": "Au (∥ b)", "relative_intensity": 27, "raman_active": false, "kinetic_energy": "O 47%, Be 43%", "motion": "stretches Be–O"}, {"frequency_cm-1": 895, "symmetry": "Ag", "relative_intensity": null, "raman_active": true, "kinetic_energy": "Be 61%, O 34%", "motion": "stretches Be–O"}, {"frequency_cm-1": 899, "symmetry": "Au (∥ b)", "relative_intensity": 35, "raman_active": false, "kinetic_energy": "O 69%, Be 29%", "motion": "stretches B–O"}, {"frequency_cm-1": 1006, "symmetry": "Bu (⊥ b)", "relative_intensity": 4, "raman_active": false, "kinetic_energy": "O 59%, Be 28%", "motion": "stretches B–O"}, {"frequency_cm-1": 1019, "symmetry": "Bg", "relative_intensity": null, "raman_active": true, "kinetic_energy": "O 57%, Be 31%", "motion": "stretches Be–O"}, {"frequency_cm-1": 1052, "symmetry": "Au (∥ b)", "relative_intensity": 1, "raman_active": false, "kinetic_energy": "O 85%", "motion": "stretches B–O"}, {"frequency_cm-1": 1071, "symmetry": "Ag", "relative_intensity": null, "raman_active": true, "kinetic_energy": "O 86%", "motion": "stretches B–O"}, {"frequency_cm-1": 1187, "symmetry": "Bu (⊥ b)", "relative_intensity": 100, "raman_active": false, "kinetic_energy": "B 69%, O 29%", "motion": "stretches B–O"}, {"frequency_cm-1": 1210, "symmetry": "Bg", "relative_intensity": null, "raman_active": true, "kinetic_energy": "B 63%, O 35%", "motion": "stretches B–O"}, {"frequency_cm-1": 1257, "symmetry": "Au (∥ b)", "relative_intensity": 26, "raman_active": false, "kinetic_energy": "B 59%, O 40%", "motion": "stretches B–O"}, {"frequency_cm-1": 1292, "symmetry": "Ag", "relative_intensity": null, "raman_active": true, "kinetic_energy": "B 56%, O 42%", "motion": "stretches B–O"}, {"frequency_cm-1": 1332, "symmetry": "Bg", "relative_intensity": null, "raman_active": true, "kinetic_energy": "B 71%, O 28%", "motion": "stretches B–O"}, {"frequency_cm-1": 1351, "symmetry": "Bu (⊥ b)", "relative_intensity": 60, "raman_active": false, "kinetic_energy": "B 69%, O 29%", "motion": "stretches B–O antisymmetrically"}, {"frequency_cm-1": 1367, "symmetry": "Au (∥ b)", "relative_intensity": 74, "raman_active": false, "kinetic_energy": "B 73%, O 25%", "motion": "stretches B–O"}, {"frequency_cm-1": 1376, "symmetry": "Ag", "relative_intensity": null, "raman_active": true, "kinetic_energy": "B 73%, O 26%", "motion": "stretches B–O"}, {"frequency_cm-1": 1435, "symmetry": "Bu (⊥ b)", "relative_intensity": 22, "raman_active": false, "kinetic_energy": "B 72%, O 27%", "motion": "stretches B–O"}, {"frequency_cm-1": 1441, "symmetry": "Ag", "relative_intensity": null, "raman_active": true, "kinetic_energy": "B 70%, O 29%", "motion": "stretches B–O"}, {"frequency_cm-1": 1447, "symmetry": "Au (∥ b)", "relative_intensity": 22, "raman_active": false, "kinetic_energy": "B 69%, O 30%", "motion": "stretches B–O"}, {"frequency_cm-1": 1493, "symmetry": "Bg", "relative_intensity": null, "raman_active": true, "kinetic_energy": "B 70%, O 29%", "motion": "stretches B–O antisymmetrically"}]}, "ground_state": {"method": "r²SCAN", "program": "dft", "energy_above_hull_meV_per_atom": 8, "magnetic_order": "none"}, "notes_on_the_results": {"notes": ["The Born charges, as means over directions and each element's atoms, are 1.20 for K, 1.88 for Be, 2.11 for B and −1.61 for O. A line's dipole needn't follow from the mean Born charges, since their principal values run from 1.52 to 2.25 for Be, from 0.80 to 3.05 for B and from −2.67 to −0.74 for O."]}, "run_times": {"this_property": ["r²SCAN DFPT Γ-point phonons, permittivity and Born charges with their ground state (26 atoms, 36 k-points, further k-points of its own for the field's response): 35 s on 16 vCPUs (AMD EPYC)."]}}